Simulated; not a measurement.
{"formula": "MgCuSb", "space_group": "F-43m", "property": "shifts of the vibrations at Γ with pressure", "method": {"name": "harmonic modes at Γ, from force constants by perturbation theory in r²SCAN, in cells with 2% less and more volume, with the shape and atoms relaxed", "program": "The DFT code, with our own scripts for the modes and their slopes", "known_error": "In our only test on a metal, Sb, the slope was nearly twice the measured one, while in 14 insulators without moments, half of 62 measured slopes, all under 10 cm⁻¹ per GPa, were met within 0.4."}, "notes": ["A Grüneisen parameter is −d ln ν/d ln V, and a slope is that times the frequency over the bulk modulus, both at zero pressure and 0 K.", "In our tests, two codes' Grüneisen parameters differed by up to 0.15 for lines above 170 cm⁻¹, and mostly by up to 0.4 for those from 90 to 150, and none under 90 was compared. For a line near 90 cm⁻¹ that pressure softens fast, they were −5.9 and −4.4.", "In our tests on 20 non-magnetic metals in r²SCAN, 1.5 times the k-points along each axis changed the highest line's Grüneisen parameter by 3% or less in 18, and by 10 and 14% in the other two.", "The k-points can move a metal's low modes far: in our tests a denser mesh raised one by half in one metal, and made a large imaginary one real in another.", "The values leave out spin–orbit coupling."], "caution": "Some of these results are doubtful; see the notes after them.", "values": {"highest_mode_slope_cm-1_per_GPa": 6.0, "highest_mode_gruneisen_parameter": 2.09, "least_gruneisen_parameter_of_modes_from_50_cm-1": 2.09, "modes": [{"frequency_cm-1": 166, "symmetry": "T2", "allowed_in": "Raman and infrared", "gruneisen_parameter": 2.1, "slope_cm-1_per_GPa": 4.7, "kinetic_energy_and_motion": "Cu 55%, Sb 40%; stretches Cu–Sb"}, {"frequency_cm-1": 214, "symmetry": "T2", "allowed_in": "Raman and infrared", "gruneisen_parameter": 2.09, "slope_cm-1_per_GPa": 6.0, "kinetic_energy_and_motion": "Mg 83%"}], "bulk_modulus_GPa": 75}, "structure": {"cell": {"a": 6.186}, "sites": [["Mg", "4a", 0, 0, 0], ["Cu", "4c", 0.25, 0.25, 0.25], ["Sb", "4b", 0.5, 0.5, 0.5]], "relaxed_in": "r²SCAN", "starting_structure": "a measured one from the Crystallography Open Database"}, "ground_state": {"method": "r²SCAN", "program": "dft", "energy_above_hull_meV_per_atom": 0, "magnetic_order": "none"}, "notes_on_the_results": {"notes": ["If it's really a metal, free electrons largely hide the infrared lines.", "A separate calculation of its harmonic spectrum, by frozen waves, found no imaginary mode at its own wavevectors."]}, "run_times": {"this_property": ["r²SCAN relaxation in a fixed cell, 3 runs (3 atoms, 15×15×15 k-mesh, 1 step): 11 s each on 4 vCPUs (AMD EPYC), summing to 33 s.", "r²SCAN DFPT Γ-point phonons with their ground state, 3 runs (3 atoms, 15×15×15 k-mesh): 78 s to 2.0 min each on 16 vCPUs (AMD EPYC), summing to 4.8 min.", "Together these used 79 vCPU-minutes."]}}